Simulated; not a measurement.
{"formula": "GdScO3", "space_group": "P6_3/mmc", "property": "Mössbauer parameters", "of": {"nucleus": "155Gd"}, "method": {"name": "r²SCAN", "program": "dft", "known_error": "In our tests its isomer shifts missed 17 measured ones by 0.02 mm/s on average, of a range of 0.7."}, "notes": ["The parameters are for atoms at rest. Velocities are for the γ ray of 86.5 keV. The coupling is eQVzz, for the ground level's tabulated quadrupole moment Q of +1270 mb (Stone, IAEA, INDC(NDS)-0833, 2021).", "The isomer shift is against a source in SmPd₃, from the density at the nucleus by a straight line that is fitted to the measured shifts of 17 sites. Thirteen of those sites are in closely related silicides, and none is in an oxide. In our tests on three metals, Vzz was 0.4 to 1.6 times the measured one.", "Spin–orbit coupling is left out, which can move the gradients at and beside Gd. In our tests it moved some heavy elements' by next to nothing, and Bi's in Bi₂Se₃ by over half.", "The gradients are those of the magnetic state, whose order, uneven filling of the orbitals or slight distortion can give a site a gradient or an asymmetry that the structure's symmetry forbids.", "The remaining notes are on the crystal's structure and ground state.", "The gap in r²SCAN is typically 20 to 30% too narrow, by our tests.", "r²SCAN can choose the wrong magnetic order, or give one to a crystal that really has none."], "values": {"sites": {"Gd": {"isomer_shift_mm_per_s": 0.54, "quadrupole_coupling_mm_per_s": 10.92, "Vzz_1e21_V_per_m2": 24.8, "asymmetry": 0.0, "Vzz_axis": "along c"}}}, "structure": {"cell": {"a": 3.611, "c": 12.298}, "sites": [["Gd", "2a", 0, 0, 0], ["Sc", "2c", "1/3", "2/3", 0.25], ["O", "2b", 0, 0, 0.25], ["O", "4f", "1/3", "2/3", 0.0836]], "relaxed_in": "r²SCAN", "starting_structure": "a calculated one from the Alexandria database"}, "ground_state": {"method": "r²SCAN", "program": "dft", "energy_above_hull_meV_per_atom": 42, "magnetic_order": "antiferromagnetic"}, "notes_on_the_results": {"notes": ["No hyperfine field is given, since in our tests at Eu and Gd its contact part was 3 to 8 times the whole measured field.", "The remaining notes are on the crystal's structure and ground state.", "The crystal lies 42 meV per atom above another structure of this formula, a measured one (COD 1539552) in space group Pnma."]}, "run_times": {"this_property": ["r²SCAN single point with electric field gradients (20 atoms, 150 k-points, spin-polarised): 18 s on 16 vCPUs (AMD EPYC)."]}}